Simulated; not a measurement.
{"formula": "LaFeGa4", "space_group": "Pmma", "property": "magnetic ground state among collinear orders", "method": {"name": "r²SCAN", "program": "dft", "known_error": "On metals of V to Ni other than oxides and halides in our tests, it told rightly whether a magnet has a net moment or is an antiferromagnet in 82 of 96, made strong magnets' net moments 14% too large on average, and gave moments to 13 of 22 that have no magnetic order. Its competing phases and elements may have used any of our builds. Put on one zero, their energies agreed within 0.13 meV per atom in nine of ten, but about one magnetic run in fifty ended in another state."}, "notes": ["The moments are spins alone, and a site's is that within a sphere whose radius is about 0.4 of its atom's shortest bond.", "A label such as Ga1 counts that element's sites, in the structure's order.", "r²SCAN puts the magnetic metals Cr, Fe and Co too low in energy beside many of their compounds, so one that has been made can seem unstable, most of all where that element is among its competing phases.", "Plain r²SCAN's moments in the antiferromagnetic metals that we tested were about right where the measured ones are large, but 1 to 2 μB too high where those are about 2 μB or less. Plain r²SCAN also gives moments, small or large, to many metals that have no magnetic order."], "caution": "Some of these results are doubtful; see the notes after them.", "values": {"magnetic_order": "antiferromagnetic", "kind_of_order_is_decided_in_this_method": true, "net_moment_μB_per_formula_unit": 0.0, "site_moments_μB": {"La": [0.03, -0.03], "Fe": [1.9, -1.9], "Ga1": [0.04, -0.04]}, "list_of_orders": [{"order": "the ground state's order (spins opposed in all of the Fe–Fe pairs at 4.11 Å, none at 4.60 Å, none at 5.79 Å and none at 7.00 Å)", "energy_meV_per_magnetic_atom": -67}, {"order": "spins opposed in all of the Fe–Fe pairs at 4.11 Å, none at 4.60 Å, all at 5.79 Å and all at 7.00 Å", "energy_meV_per_magnetic_atom": -45}, {"order": "spins opposed in none of the Fe–Fe pairs at 4.11 Å, none at 4.60 Å, all at 5.79 Å and all at 7.00 Å (1.4 μB on Fe)", "energy_meV_per_magnetic_atom": -36}, {"order": "spins opposed in all of the Fe–Fe pairs at 4.11 Å, half at 4.60 Å, half at 5.79 Å and all at 7.00 Å (1.5 μB on Fe)", "energy_meV_per_magnetic_atom": -14.5}, {"order": "parallel spins (1.1 μB on Fe)", "energy_meV_per_magnetic_atom": 0}]}, "structure": {"cell": {"a": 7.657, "b": 4.104, "c": 7.02}, "sites": [["La", "2e", 0.25, 0, 0.3705], ["Fe", "2e", 0.25, 0, 0.8116], ["Ga", "2a", 0, 0, 0], ["Ga", "2f", 0.25, 0.5, 0.0405], ["Ga", "4j", 0.0728, 0.5, 0.6969]], "relaxed_in": "r²SCAN", "starting_structure": "a calculated one from the Alexandria database"}, "ground_state": {"method": "r²SCAN", "program": "dft", "energy_above_hull_meV_per_atom": 107}, "notes_on_the_results": {"notes": ["By their coarse meshes of k-points, the list's energies can be several meV off.", "Spins are opposed in all of the Fe–Fe pairs at 4.10 Å and in none at 4.65 Å. The spins form alternating (010) layers, 4.1 Å apart.", "This is the lowest state found from 19 collinear starts. The list's distances and energies, per Fe, are from rougher runs with fewer k-points, on the structure relaxed from parallel spins. With the two compared states relaxed and with the full k-points, this state lies 88 meV per Fe below parallel spins. The list leaves out further states, from −11.6 up."]}}